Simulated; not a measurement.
{"formula": "BaMn3As3", "space_group": "P6_3/m", "property": "band gap", "method": {"name": "HSE06, without phonons or spin–orbit coupling", "program": "dft", "known_error": "In our tests HSE06 closed several narrow gaps, of up to 0.3 eV, and an optical one of 0.75 eV. A zero can also be false where the real crystal has a lower symmetry."}, "notes": ["The run keeps the crystal's symmetry, so it could miss a gap that needs orbitals or charges to order.", "The remaining notes are on the crystal's structure and ground state.", "r²SCAN can give a metal moments that are too large, or that the real one lacks, and can choose the wrong order.", "r²SCAN's large moments on Mn made several metals' volumes over 5% too large in our tests."], "caution": "The crystal's structure or ground state is in some doubt; see the notes after the results.", "structure": {"cell": {"a": 8.919, "c": 4.495}, "sites": [["Ba", "2c", "1/3", "2/3", 0.25], ["Mn", "6h", 0.0397, 0.2024, 0.25], ["As", "6h", 0.3493, 0.2814, 0.25]], "relaxed_in": "r²SCAN", "starting_structure": "a calculated one from the Alexandria database"}, "values": {"band_gap_eV": 0.0}, "ground_state": {"method": "r²SCAN", "program": "dft", "energy_above_hull_meV_per_atom": 108, "band_gap_eV": 0.0, "magnetic_order": "antiferromagnetic"}, "notes_on_the_results": {"notes": ["The valence and conduction bands overlap, by at least 0.32 eV.", "The remaining notes are on the crystal's structure and ground state.", "The ground state's bands, in r²SCAN, touch or overlap only slightly, and that functional can close a real gap."]}, "run_times": {"this_property": ["HSE06 single point with band energies (14 atoms, 54 k-points, bands at 8 k-points, spin-polarised): 3.3 min on 16 vCPUs (AMD EPYC).", "HSE06 single point (14 atoms, 54 k-points, spin-polarised): 1.8 min on 16 vCPUs (AMD EPYC).", "Together these used 82 vCPU-minutes."]}}